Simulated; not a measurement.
{"formula": "Ti4Nb3In", "space_group": "P4/mmm", "property": "a calculation that gave no result", "of": {"calculation": "magnetocrystalline anisotropy", "settings": {"functional": "r2SCAN", "self-consistent": false}}, "method": {"name": "magnetocrystalline anisotropy, for the crystal as relaxed in r²SCAN", "program": "dft"}, "notes": ["The remaining notes are on the crystal's structure and ground state.", "r²SCAN can give a metal moments that are too large, or that the real one lacks, and can choose the wrong order."], "structure": {"cell": {"a": 4.636, "c": 6.643}, "sites": [["Ti", "4i", 0, 0.5, 0.2384], ["Nb", "1a", 0, 0, 0], ["Nb", "1b", 0, 0, 0.5], ["Nb", "1c", 0.5, 0.5, 0], ["In", "1d", 0.5, 0.5, 0.5]], "relaxed_in": "r²SCAN", "starting_structure": "a calculated one from the Alexandria database"}, "ground_state": {"method": "r²SCAN", "program": "dft", "energy_above_hull_meV_per_atom": 37, "magnetic_order": "antiferromagnetic"}, "notes_on_the_results": {"notes": ["The anisotropy is not settled, since the spins' response to spin–orbit coupling could not be solved."]}, "run_times": {"this_calculation": ["r²SCAN single point with force-theorem magnetic anisotropy, stopped by an error (8 atoms, 256 k-points, spin-polarised): 39 s on 16 vCPUs (AMD EPYC)."]}}